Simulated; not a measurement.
{"formula": "Ca6Mg5Zn", "space_group": "Cmmm", "property": "relaxed structure and formation energy", "method": {"name": "r²SCAN", "program": "dft", "known_error": "On alloys and other crystals with few anions or none in our tests, it missed measured formation enthalpies by 0.05 eV per atom and volumes by 1.5% on average. Its competing phases and elements may have used any of our builds. Put on one zero, their energies agreed within 0.13 meV per atom in nine of ten, but about one magnetic run in fifty ended in another state."}, "notes": ["A learned potential took the relaxation's first steps, and DFT finished it. No distortion of lower symmetry was looked for, except any that an order of spins or orbitals brings, so the crystal may be unstable against one.", "The hull is built from a list of measured and predicted phases of these elements, in the same method. Most of those were relaxed by a learned potential and then loosely by DFT, which in a few left the potential's cell as it was.", "The states at the Fermi level are averaged over about 0.1 eV.", "A label such as Ca1 counts that element's sites, in the structure's order.", "The formation energy is relative to fcc Ca, hcp Mg and hcp Zn.", "Our list of phases has no other structure of this formula, so none was compared."], "values": {"formation_energy_eV_per_atom": -0.093, "energy_above_hull_meV_per_atom": 33, "cohesive_energy_eV_per_atom": 1.97, "band_gap_eV": 0.0, "states_at_fermi_level_per_eV_per_atom": 0.7, "unenhanced_sommerfeld_coefficient_mJ_per_K2_per_mol_of_atoms": 1.65, "density_g_per_cm3": 1.96, "volume_Å3_per_atom": 30.1, "magnetic_order": "none", "dimensions_of_bonding": 3, "is_polar": false, "nearest_neighbours_Å": {"Ca–Zn": 3.27, "Ca–Mg": 3.33}, "neighbours": {"Ca1": "2 Zn at 3.33 Å, 6 Mg (2 at 3.44, 2 at 3.46 and 2 at 3.50 Å) and 5 Ca (1 at 3.70 and 4 at 3.83 Å)", "Ca2": "1 Zn at 3.27 Å, 7 Mg at 3.33 to 3.49 Å and 3 Ca (1 at 3.81 and 2 at 3.83 Å)", "Mg1": "8 Ca (4 at 3.33 and 4 at 3.46 Å)", "Mg2": "8 Ca (4 at 3.43, 2 at 3.49 and 2 at 3.50 Å)", "Mg3": "8 Ca (2 at 3.35, 4 at 3.37 and 2 at 3.44 Å)", "Zn": "8 Ca (4 at 3.27 and 4 at 3.33 Å) [cube]"}, "shortest_distances_of_other_pairs_Å": {"Mg–Mg": 3.73, "Mg–Zn": 3.92}, "lowest_mixture_of_other_formulas": [{"formula": "CaMg2", "space_group": "P6_3/mmc", "share_of_atoms": 0.5, "formation_energy_eV_per_atom": -0.131, "structure_is_from": "the Materials Project"}, {"formula": "Ca4MgZn", "space_group": "F-43m", "share_of_atoms": 0.5, "formation_energy_eV_per_atom": -0.121, "structure_is_by_analogy": true}], "energy_above_that_mixture_meV_per_atom": 33}, "structure": {"cell": {"a": 5.534, "b": 16.631, "c": 7.848}, "sites": [["Ca", "4k", 0, 0, 0.2644], ["Ca", "8n", 0, 0.3405, 0.257], ["Mg", "2b", 0.5, 0, 0], ["Mg", "4i", 0, 0.1693, 0], ["Mg", "4j", 0, 0.1748, 0.5], ["Zn", "2c", 0.5, 0, 0.5]], "relaxed_in": "r²SCAN", "before_relaxation": {"source": "a calculated one from the Alexandria database", "space_group": "Cmmm", "cell": {"a": 5.544, "b": 16.568, "c": 7.841}, "sites": [["Ca", "4k", 0, 0, 0.2631], ["Ca", "8n", 0, 0.3399, 0.2561], ["Mg", "2b", 0.5, 0, 0], ["Mg", "4i", 0, 0.1688, 0], ["Mg", "4j", 0, 0.1743, 0.5], ["Zn", "2c", 0.5, 0, 0.5]]}}, "notes_on_the_results": {"notes": ["The relaxed crystal is itself among the listed phases, one from Alexandria.", "No moments survive from a start with parallel spins."]}, "run_times": {"relaxation_and_ground_state": ["The learned potential PET-MAD, first guess at the structure, which DFT may not use (12 atoms): 13 s on 4 vCPUs (AMD EPYC).", "r²SCAN single point, 2 runs (12 atoms): 14 s (120 k-points, light settings) and 31 s (24 k-points, spin-polarised) on 4 vCPUs (AMD EPYC).", "r²SCAN single point, 2 runs (12 atoms): 9 s (120 k-points, spin-polarised, light settings) and 11 s (270 k-points) on 16 vCPUs (AMD EPYC).", "r²SCAN relaxation, 2 runs (12 atoms): 11 s (120 k-points, 5 steps) and 19 s (270 k-points, 4 steps) on 16 vCPUs (AMD EPYC).", "r²SCAN single point with band energies (12 atoms, 144 k-points, bands at 124 k-points): 21 s on 16 vCPUs (AMD EPYC).", "Together these used 23 vCPU-minutes."]}}